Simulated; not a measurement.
{"formula": "Ba2Cu2NpSe5", "space_group": "C2/m", "property": "Bader charges", "method": {"name": "r²SCAN+rVV10, with Bader's analysis of the density", "program": "our DFT code", "known_error": "In our tests on over 100 crystals, our DFT code's and VASP's mean charges of an element differed by 0.01 e in the median, and by about 0.3 e at most, in perchlorates, where our DFT code's match a calculation with all the electrons."}, "notes": ["Sites are numbered by element in the order of the structure's list, and are given only where an element's atoms differ by 0.05 e or more.", "A Bader charge is not an oxidation state: in a salt it's usually smaller, and in an alloy it also counts how the atoms share the space.", "Our own script averages the atoms' charges, and gives any maximum of the density on a bond between two like atoms of a non-metal or metalloid to those atoms.", "The values leave out spin–orbit coupling.", "The remaining notes are on the crystal's structure and ground state.", "A partly filled 5f shell has several states in r²SCAN, and a calculation can end in one that is up to 0.1 eV per atom above the lowest, with another gap and another ranking of the magnetic orders.", "The ground state's moments on neptunium are the spins alone, without the orbital moments that spin–orbit coupling brings. The real moments on neptunium, and their order, may be quite different, or they may vanish.", "r²SCAN puts the filled 5f levels of neptunium too high and the empty ones too low, so the real gap may be much wider than r²SCAN's.", "r²SCAN+rVV10 can choose the wrong magnetic order, or give one to a crystal that really has none."], "caution": "The crystal's structure or ground state is in some doubt; see the notes after the results.", "values": {"mean_charges_e": {"Ba": 1.44, "Cu": 0.35, "Np": 1.84, "Se": -1.09}, "charges_of_unlike_sites_e": {"Se1": -1.16, "Se2": -1.03, "Se3": -1.11}, "mean_basin_volumes_Å3": {"Ba": 26.5, "Cu": 14.4, "Np": 20.1, "Se": 31.1}}, "structure": {"cell": {"a": 14.038, "b": 4.219, "c": 9.661, "beta": 115.96}, "sites": [["Ba", "4i", 0.1755, 0, 0.6999], ["Cu", "4i", 0.4475, 0, 0.7082], ["Np", "2a", 0, 0, 0], ["Se", "2d", 0, 0.5, 0.5], ["Se", "4i", 0.1473, 0, 0.311], ["Se", "4i", 0.3839, 0, 0.0621]], "relaxed_in": "r²SCAN+rVV10", "starting_structure": "a calculated one, made by putting other elements into a structure from the Materials Project or the Crystallography Open Database and relaxing it with the learned potential PET-OMat"}, "ground_state": {"method": "r²SCAN+rVV10", "program": "our DFT code", "energy_above_hull_meV_per_atom": 0, "magnetic_order": "antiferromagnetic"}, "notes_on_the_results": {"notes": ["The remaining notes are on the crystal's structure and ground state.", "The ground state's band edges weren't searched for again with spin–orbit coupling, so its gap with that may be too wide."]}, "run_times": {"this_property": ["Our DFT code, r²SCAN+rVV10 single point with Bader charges (20 atoms, 72 k-points, spin-polarised): 2.6 min on 16 vCPUs (Intel Xeon)."]}}